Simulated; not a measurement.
{"formula": "Li8Hg2In", "space_group": "R-3m", "property": "relaxed structure and formation energy", "method": {"name": "r²SCAN", "program": "our DFT code", "known_error": "On alloys and other crystals with few anions or none in our tests, it missed measured formation enthalpies by 0.05 eV per atom and volumes by 1.5% on average. Its competing phases and elements may have used any of our builds. Put on one zero, their energies agreed within 0.13 meV per atom in nine of ten, but about one magnetic run in fifty ended in another state."}, "notes": ["A learned potential took the relaxation's first steps, and DFT finished it. No distortion of lower symmetry was looked for, except any that an order of spins or orbitals brings, so the crystal may be unstable against one.", "The values with spin–orbit coupling rest on a further run, with no atom moved. All the others leave it out. In our tests on six compounds, our DFT code and VASP differed by 0.01 eV per atom on average in the coupling's effect on the formation energy.", "The hull is built from a list of measured and predicted phases of these elements, in the same method. Most of those were relaxed by a learned potential and then loosely by DFT, which in a few left the potential's cell as it was.", "The states at the Fermi level are averaged over about 0.1 eV.", "A label such as Li1 counts that element's sites, in the structure's order.", "Our list of phases has no other structure of this formula, so none was compared."], "structure": {"cell": {"a": 4.624, "c": 31.665}, "sites": [["Li", "6c", 0, 0, 0.0913], ["Li", "6c", 0, 0, 0.1832], ["Li", "6c", 0, 0, 0.2763], ["Li", "6c", 0, 0, 0.3656], ["Hg", "6c", 0, 0, 0.4528], ["In", "3a", 0, 0, 0]], "relaxed_in": "r²SCAN", "before_relaxation": {"source": "a calculated one from the Open Quantum Materials Database", "space_group": "R-3m", "cell": {"a": 4.566, "c": 31.139}, "sites": [["Li", "6c", 0, 0, 0.0909], ["Li", "6c", 0, 0, 0.1821], ["Li", "6c", 0, 0, 0.2747], ["Li", "6c", 0, 0, 0.3643], ["Hg", "6c", 0, 0, 0.4515], ["In", "3a", 0, 0, 0]]}}, "values": {"formation_energy_eV_per_atom": -0.291, "energy_above_hull_meV_per_atom": 13, "cohesive_energy_eV_per_atom": 1.74, "band_gap_eV": 0.0, "states_at_fermi_level_per_eV_per_atom": 0.36, "unenhanced_sommerfeld_coefficient_mJ_per_K2_per_mol_of_atoms": 0.86, "density_g_per_cm3": 4.86, "volume_Å3_per_atom": 17.77, "magnetic_order": "none", "formation_energy_with_spin_orbit_eV_per_atom": -0.315, "band_gap_with_spin_orbit_eV": 0.0, "states_at_fermi_level_with_spin_orbit_per_eV_per_atom": 0.33, "dimensions_of_bonding": 3, "is_polar": false, "nearest_neighbours_Å": {"Li–Hg": 2.76, "Li–Li": 2.78, "Li–In": 2.86}, "neighbours": {"Li1": "3 Hg at 2.81 Å, 10 Li (3 at 2.88, 1 at 2.91 and 6 at 3.26 Å) and 1 In at 2.89 Å", "Li2": "6 Hg (3 at 2.84 and 3 at 3.35 Å) and 8 Li at 2.87 to 3.26 Å", "Li3": "8 Li at 2.78 to 2.95 Å, 3 In at 3.22 Å and 3 Hg at 3.32 Å", "Li4": "1 Hg at 2.76 Å, 7 Li (3 at 2.78, 1 at 2.83 and 3 at 3.26 Å) and 3 In at 2.86 Å", "Hg": "13 Li (7 at 2.76 to 2.84 and 6 at 3.32 to 3.35 Å) and 1 Hg at 2.99 Å", "In": "14 Li (6 at 2.86, 2 at 2.89 and 6 at 3.22 Å)"}, "lowest_mixture_of_other_formulas": [{"formula": "Li3Hg", "space_group": "I4/mmm", "share_of_atoms": 0.727, "formation_energy_eV_per_atom": -0.284, "structure_is_from": "the Materials Project"}, {"formula": "Li2In", "space_group": "Cmcm", "share_of_atoms": 0.273, "formation_energy_eV_per_atom": -0.356, "structure_is_from": "the Materials Project"}], "energy_above_that_mixture_meV_per_atom": 13}, "notes_on_the_results": {"notes": ["The formation energy is relative to bcc Li, solid Hg and tetragonal In.", "The relaxed crystal is itself among the listed phases, one from OQMD.", "No moments survive from a start with parallel spins."]}, "run_times": {"relaxation_and_ground_state": ["The learned potential PET-MAD, first guess at the structure, which DFT may not use (11 atoms): 13 s on 4 vCPUs (Intel Xeon).", "Our DFT code, r²SCAN single point, 4 runs (11 atoms): from 9 s (200 k-points, light settings) to 20 s (578 k-points) on 4 vCPUs (Intel Xeon), summing to 55 s.", "Our DFT code, r²SCAN relaxation (11 atoms, 242 k-points, 4 steps): 8 s on 16 vCPUs (Intel Xeon).", "Our DFT code, r²SCAN single point with band energies (11 atoms, 338 k-points, bands at 150 k-points): 11 s on 16 vCPUs (Intel Xeon).", "Our DFT code, r²SCAN single point with density of states (11 atoms, 100 k-points, 800-point k-mesh for the density of states): 15 s on 4 vCPUs (Intel Xeon).", "Our DFT code, r²SCAN+SOC single point with density of states (11 atoms, 100 k-points, 800-point k-mesh for the density of states): 20 s on 16 vCPUs (Intel Xeon).", "Together these used 16 vCPU-minutes."]}}